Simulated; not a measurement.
{"series": "abstraction by a radical, as the reaction changes (crystal: InN; face: (000-1); cover of the other sites: H; at a surface N atom, with one top atom in four uncovered)", "what_changes": "the reaction", "about": "These values are gathered from the members' own records, and the series may have further members that aren't given here. A pair of members is compared in the methods that have both. The methods disagree on it if two put it in opposite orders, each by more than any stated margin, and it's otherwise too close to tell if one is within that margin. Signs are counted likewise. A percentage is null where the mean size is within the margin. Agreement between methods doesn't show that they're right.", "quantities": [{"quantity": "the barrier from the lowest earlier minimum on the surface to the saddle, in eV", "methods_and_checks": ["Plane-wave PAW DFT on slabs in the DFT code, with no zero-point terms. A learned potential proposed the structures, r²SCAN+rVV10 converged them, and any other method is a single point on those. This sort of step missed our check against measurements. Against 3 measured activation energies for an H atom to take hydrogen from silicon or diamond, with zero-point terms added and the lowest of our mechanisms for each, r²SCAN+rVV10 was off by 0.15 eV on average (131% of their mean size), and too low in each. Most of that error is diamond's, as silicon has almost no barrier. RPBE has no dispersion term, so can put a state that dispersion binds, as it does a large adsorbed molecule, far too high. The methods' agreement is therefore also counted without it."], "members": [{"member": "CH₃(g) + H* → CH₄(g)", "r²SCAN+rVV10": 0.45, "HSE06-D3(BJ)": 0.5, "rev-vdW-DF2": 0.29, "RPBE": 0.39}, {"member": "H(g) + H* → H₂(g)", "note": "Its own record lists a doubt.", "r²SCAN+rVV10": 0.33, "HSE06-D3(BJ)": 0.36, "rev-vdW-DF2": 0.26, "RPBE": 0.18}, {"member": "NH₂(g) + H* → NH₃(g)", "note": "Its own record lists a doubt. It counts from the gas bound at another site.", "r²SCAN+rVV10": 0.59, "HSE06-D3(BJ)": 0.61, "rev-vdW-DF2": 0.48, "RPBE": 0.36}], "agreement": {"margin": 0.03, "all methods but RPBE": {"on_each_member's_sign": {"agree": 3, "disagree": 0}, "on_each_pair's_order": {"agree": 2, "disagree": 0, "too_close_to_tell": 1}}, "all methods": {"on_each_member's_sign": {"agree": 3, "disagree": 0}, "on_each_pair's_order": {"agree": 1, "disagree": 0, "too_close_to_tell": 2}}, "HSE06-D3(BJ) against r²SCAN+rVV10": {"on_each_member's_sign": {"agree": 3, "disagree": 0}, "on_each_pair's_order": {"agree": 3, "disagree": 0}, "mean_difference": 0.0333, "mean_absolute_difference_as_percent_of_the_mean_size": 7.3, "mean_absolute_difference_in_changes_between_members_as_percent_of_their_mean_size": 11.5}, "rev-vdW-DF2 against r²SCAN+rVV10": {"on_each_member's_sign": {"agree": 3, "disagree": 0}, "on_each_pair's_order": {"agree": 2, "disagree": 0, "too_close_to_tell": 1}, "mean_difference": -0.113, "mean_absolute_difference_as_percent_of_the_mean_size": 24.8, "mean_absolute_difference_in_changes_between_members_as_percent_of_their_mean_size": 34.6}, "RPBE against r²SCAN+rVV10": {"on_each_member's_sign": {"agree": 3, "disagree": 0}, "on_each_pair's_order": {"agree": 2, "disagree": 0, "too_close_to_tell": 1}, "mean_difference": -0.147, "mean_absolute_difference_as_percent_of_the_mean_size": 32.1, "mean_absolute_difference_in_changes_between_members_as_percent_of_their_mean_size": 65.4}}}, {"quantity": "the largest rise on the whole way from the reactants to the products, any desorption included, in eV", "methods_and_checks": ["Plane-wave PAW DFT on slabs in the DFT code, with no zero-point terms. A learned potential proposed the structures, r²SCAN+rVV10 converged them, and any other method is a single point on those. This sort of step missed our check against measurements. Against 3 measured activation energies for an H atom to take hydrogen from silicon or diamond, with zero-point terms added and the lowest of our mechanisms for each, r²SCAN+rVV10 was off by 0.15 eV on average (131% of their mean size), and too low in each. Most of that error is diamond's, as silicon has almost no barrier. RPBE has no dispersion term, so can put a state that dispersion binds, as it does a large adsorbed molecule, far too high. The methods' agreement is therefore also counted without it."], "members": [{"member": "CH₃(g) + H* → CH₄(g)", "r²SCAN+rVV10": 0.45, "HSE06-D3(BJ)": 0.5, "rev-vdW-DF2": 0.29, "RPBE": 0.39}, {"member": "H(g) + H* → H₂(g)", "note": "Its own record lists a doubt.", "r²SCAN+rVV10": 0.33, "HSE06-D3(BJ)": 0.36, "rev-vdW-DF2": 0.26, "RPBE": 0.23}, {"member": "NH₂(g) + H* → NH₃(g)", "note": "Its own record lists a doubt. It counts from the gas bound at another site.", "r²SCAN+rVV10": 0.59, "HSE06-D3(BJ)": 0.61, "rev-vdW-DF2": 0.48, "RPBE": 0.36}], "agreement": {"margin": 0.03, "all methods but RPBE": {"on_each_member's_sign": {"agree": 3, "disagree": 0}, "on_each_pair's_order": {"agree": 2, "disagree": 0, "too_close_to_tell": 1}}, "all methods": {"on_each_member's_sign": {"agree": 3, "disagree": 0}, "on_each_pair's_order": {"agree": 1, "disagree": 0, "too_close_to_tell": 2}}, "HSE06-D3(BJ) against r²SCAN+rVV10": {"on_each_member's_sign": {"agree": 3, "disagree": 0}, "on_each_pair's_order": {"agree": 3, "disagree": 0}, "mean_difference": 0.0333, "mean_absolute_difference_as_percent_of_the_mean_size": 7.3, "mean_absolute_difference_in_changes_between_members_as_percent_of_their_mean_size": 11.5}, "rev-vdW-DF2 against r²SCAN+rVV10": {"on_each_member's_sign": {"agree": 3, "disagree": 0}, "on_each_pair's_order": {"agree": 2, "disagree": 0, "too_close_to_tell": 1}, "mean_difference": -0.113, "mean_absolute_difference_as_percent_of_the_mean_size": 24.8, "mean_absolute_difference_in_changes_between_members_as_percent_of_their_mean_size": 34.6}, "RPBE against r²SCAN+rVV10": {"on_each_member's_sign": {"agree": 3, "disagree": 0}, "on_each_pair's_order": {"agree": 2, "disagree": 0, "too_close_to_tell": 1}, "mean_difference": -0.13, "mean_absolute_difference_as_percent_of_the_mean_size": 28.5, "mean_absolute_difference_in_changes_between_members_as_percent_of_their_mean_size": 65.4}}}, {"quantity": "the saddle's energy from the gas, in eV", "methods_and_checks": ["Plane-wave PAW DFT on slabs in the DFT code, with no zero-point terms. A learned potential proposed the structures, r²SCAN+rVV10 converged them, and any other method is a single point on those. This sort of step missed our check against measurements. Against 3 measured activation energies for an H atom to take hydrogen from silicon or diamond, with zero-point terms added and the lowest of our mechanisms for each, r²SCAN+rVV10 was off by 0.15 eV on average (131% of their mean size), and too low in each. Most of that error is diamond's, as silicon has almost no barrier. RPBE has no dispersion term, so can put a state that dispersion binds, as it does a large adsorbed molecule, far too high. The methods' agreement is therefore also counted without it."], "members": [{"member": "CH₃(g) + H* → CH₄(g)", "r²SCAN+rVV10": 0.23, "HSE06-D3(BJ)": 0.24, "rev-vdW-DF2": 0.08, "RPBE": 0.39}, {"member": "H(g) + H* → H₂(g)", "note": "Its own record lists a doubt.", "r²SCAN+rVV10": 0.15, "HSE06-D3(BJ)": 0.35, "rev-vdW-DF2": 0.02, "RPBE": 0.23}, {"member": "NH₂(g) + H* → NH₃(g)", "note": "Its own record lists a doubt.", "r²SCAN+rVV10": -0.09, "HSE06-D3(BJ)": 0.03, "rev-vdW-DF2": -0.25, "RPBE": 0.12}], "agreement": {"margin": 0.03, "all methods but RPBE": {"on_each_member's_sign": {"agree": 1, "disagree": 0, "too_close_to_tell": 2}, "on_each_pair's_order": {"agree": 2, "disagree": 1}}, "all methods": {"on_each_member's_sign": {"agree": 1, "disagree": 1, "too_close_to_tell": 1}, "on_each_pair's_order": {"agree": 2, "disagree": 1}}, "HSE06-D3(BJ) against r²SCAN+rVV10": {"on_each_member's_sign": {"agree": 2, "disagree": 0, "too_close_to_tell": 1}, "on_each_pair's_order": {"agree": 2, "disagree": 1}, "mean_difference": 0.11, "mean_absolute_difference_as_percent_of_the_mean_size": 70.2, "mean_absolute_difference_in_changes_between_members_as_percent_of_their_mean_size": 59.4}, "rev-vdW-DF2 against r²SCAN+rVV10": {"on_each_member's_sign": {"agree": 2, "disagree": 0, "too_close_to_tell": 1}, "on_each_pair's_order": {"agree": 3, "disagree": 0}, "mean_difference": -0.147, "mean_absolute_difference_as_percent_of_the_mean_size": 93.6, "mean_absolute_difference_in_changes_between_members_as_percent_of_their_mean_size": 9.4}, "RPBE against r²SCAN+rVV10": {"on_each_member's_sign": {"agree": 2, "disagree": 1}, "on_each_pair's_order": {"agree": 3, "disagree": 0}, "mean_difference": 0.15, "mean_absolute_difference_as_percent_of_the_mean_size": 95.7, "mean_absolute_difference_in_changes_between_members_as_percent_of_their_mean_size": 40.6}}}, {"quantity": "the adsorption energy, in eV", "methods_and_checks": ["Plane-wave PAW DFT on slabs in the DFT code, with no zero-point terms. A learned potential proposed the structures, r²SCAN+rVV10 converged them, and any other method is a single point on those. This sort of step missed our check against measurements. Against 3 measured activation energies for an H atom to take hydrogen from silicon or diamond, with zero-point terms added and the lowest of our mechanisms for each, r²SCAN+rVV10 was off by 0.15 eV on average (131% of their mean size), and too low in each. Most of that error is diamond's, as silicon has almost no barrier. RPBE has no dispersion term, so can put a state that dispersion binds, as it does a large adsorbed molecule, far too high. The methods' agreement is therefore also counted without it."], "members": [{"member": "CH₃(g) + H* → CH₄(g)", "r²SCAN+rVV10": -0.22, "HSE06-D3(BJ)": -0.26, "rev-vdW-DF2": -0.21, "RPBE": 0.0}, {"member": "H(g) + H* → H₂(g)", "note": "Its own record lists a doubt.", "r²SCAN+rVV10": -0.18, "HSE06-D3(BJ)": -0.01, "rev-vdW-DF2": -0.24, "RPBE": 0.05}, {"member": "NH₂(g) + H* → NH₃(g)", "note": "Its own record lists a doubt.", "r²SCAN+rVV10": -0.68, "HSE06-D3(BJ)": -0.59, "rev-vdW-DF2": -0.73, "RPBE": -0.24}], "agreement": {"margin": 0.03, "all methods but RPBE": {"on_each_member's_sign": {"agree": 2, "disagree": 0, "too_close_to_tell": 1}, "on_each_pair's_order": {"agree": 2, "disagree": 0, "too_close_to_tell": 1}}, "all methods": {"on_each_member's_sign": {"agree": 1, "disagree": 1, "too_close_to_tell": 1}, "on_each_pair's_order": {"agree": 2, "disagree": 0, "too_close_to_tell": 1}}, "HSE06-D3(BJ) against r²SCAN+rVV10": {"on_each_member's_sign": {"agree": 2, "disagree": 0, "too_close_to_tell": 1}, "on_each_pair's_order": {"agree": 3, "disagree": 0}, "mean_difference": 0.0733, "mean_absolute_difference_as_percent_of_the_mean_size": 27.8, "mean_absolute_difference_in_changes_between_members_as_percent_of_their_mean_size": 42.0}, "rev-vdW-DF2 against r²SCAN+rVV10": {"on_each_member's_sign": {"agree": 3, "disagree": 0}, "on_each_pair's_order": {"agree": 2, "disagree": 0, "too_close_to_tell": 1}, "mean_difference": -0.0333, "mean_absolute_difference_as_percent_of_the_mean_size": 11.1, "mean_absolute_difference_in_changes_between_members_as_percent_of_their_mean_size": 14.0}, "RPBE against r²SCAN+rVV10": {"on_each_member's_sign": {"agree": 1, "disagree": 1, "too_close_to_tell": 1}, "on_each_pair's_order": {"agree": 3, "disagree": 0}, "mean_difference": 0.297, "mean_absolute_difference_as_percent_of_the_mean_size": 82.4, "mean_absolute_difference_in_changes_between_members_as_percent_of_their_mean_size": 44.0}}}, {"quantity": "the reaction energy, in eV", "methods_and_checks": ["Plane-wave PAW DFT on slabs in the DFT code, with no zero-point terms. A learned potential proposed the structures, r²SCAN+rVV10 converged them, and any other method is a single point on those. This sort of step missed our check against measurements. Against 3 measured activation energies for an H atom to take hydrogen from silicon or diamond, with zero-point terms added and the lowest of our mechanisms for each, r²SCAN+rVV10 was off by 0.15 eV on average (131% of their mean size), and too low in each. Most of that error is diamond's, as silicon has almost no barrier. RPBE has no dispersion term, so can put a state that dispersion binds, as it does a large adsorbed molecule, far too high. The methods' agreement is therefore also counted without it."], "members": [{"member": "CH₃(g) + H* → CH₄(g)", "r²SCAN+rVV10": 0.02, "HSE06-D3(BJ)": 0.04, "rev-vdW-DF2": -0.11, "RPBE": -0.13}, {"member": "H(g) + H* → H₂(g)", "note": "Its own record lists a doubt.", "r²SCAN+rVV10": 0.03, "HSE06-D3(BJ)": 0.26, "rev-vdW-DF2": -0.08, "RPBE": -0.05}, {"member": "NH₂(g) + H* → NH₃(g)", "note": "Its own record lists a doubt.", "r²SCAN+rVV10": -0.11, "HSE06-D3(BJ)": -0.07, "rev-vdW-DF2": -0.24, "RPBE": -0.23}], "agreement": {"margin": 0.03, "all methods but RPBE": {"on_each_member's_sign": {"agree": 1, "disagree": 2}, "on_each_pair's_order": {"agree": 2, "disagree": 0, "too_close_to_tell": 1}}, "all methods": {"on_each_member's_sign": {"agree": 1, "disagree": 2}, "on_each_pair's_order": {"agree": 2, "disagree": 0, "too_close_to_tell": 1}}, "HSE06-D3(BJ) against r²SCAN+rVV10": {"on_each_member's_sign": {"agree": 1, "disagree": 0, "too_close_to_tell": 2}, "on_each_pair's_order": {"agree": 2, "disagree": 0, "too_close_to_tell": 1}, "mean_difference": 0.0967, "mean_absolute_difference_as_percent_of_the_mean_size": 181.2, "mean_absolute_difference_in_changes_between_members_as_percent_of_their_mean_size": 150.0}, "rev-vdW-DF2 against r²SCAN+rVV10": {"on_each_member's_sign": {"agree": 1, "disagree": 0, "too_close_to_tell": 2}, "on_each_pair's_order": {"agree": 2, "disagree": 0, "too_close_to_tell": 1}, "mean_difference": -0.123, "mean_absolute_difference_as_percent_of_the_mean_size": 231.2, "mean_absolute_difference_in_changes_between_members_as_percent_of_their_mean_size": 14.3}, "RPBE against r²SCAN+rVV10": {"on_each_member's_sign": {"agree": 1, "disagree": 0, "too_close_to_tell": 2}, "on_each_pair's_order": {"agree": 2, "disagree": 0, "too_close_to_tell": 1}, "mean_difference": -0.117, "mean_absolute_difference_as_percent_of_the_mean_size": 218.7, "mean_absolute_difference_in_changes_between_members_as_percent_of_their_mean_size": 50.0}}}]}